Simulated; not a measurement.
{"formula": "Y3CrC3", "space_group": "Cmcm", "property": "Bader charges", "method": {"name": "r²SCAN, with Bader's analysis of the density", "program": "our DFT code", "known_error": "In our tests on over 100 crystals, our DFT code's and VASP's mean charges of an element differed by 0.01 e in the median, and by about 0.3 e at most, in perchlorates, where our DFT code's match a calculation with all the electrons."}, "notes": ["A Bader charge is not an oxidation state: in a salt it's usually smaller, and in an alloy it also counts how the atoms share the space.", "Our own script averages the atoms' charges, and gives any maximum of the density on a bond between two like atoms of a non-metal or metalloid to those atoms.", "Electrons between the atoms, as in an electride, count as an atom's unless the density has a maximum there."], "caution": "The crystal's structure or ground state is in some doubt; see the notes after the results.", "values": {"mean_charges_e": {"Y": 1.74, "Cr": 0.62, "C": -1.94}, "mean_basin_volumes_Å3": {"Y": 15.0, "Cr": 14.7, "C": 18.0}}, "structure": {"cell": {"a": 8.557, "b": 10.415, "c": 5.104}, "sites": [["Y", "4c", 0, 0.1099, 0.25], ["Y", "8g", 0.2104, 0.3816, 0.25], ["Cr", "4c", 0, 0.6973, 0.25], ["C", "4c", 0, 0.8737, 0.25], ["C", "8g", 0.195, 0.6252, 0.25]], "relaxed_in": "r²SCAN", "starting_structure": "a calculated one, made by putting other elements into a structure from the Materials Project or the Crystallography Open Database and relaxing it with the learned potential PET-OMat"}, "ground_state": {"method": "r²SCAN", "program": "our DFT code", "energy_above_hull_meV_per_atom": 0, "magnetic_order": "ferromagnetic"}, "notes_on_the_results": {"notes": ["The remaining notes are on the crystal's structure and ground state.", "DFT often gives a metal weak moments that the real one lacks, so this one's may not be real."]}, "run_times": {"this_property": ["Our DFT code, r²SCAN single point with Bader charges (14 atoms, 384 k-points, spin-polarised): 48 s on 16 vCPUs (AMD EPYC)."]}}